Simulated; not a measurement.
{"formula": "La3N2Br", "space_group": "P6_3/mmc", "property": "electric field gradients and quadrupole couplings", "method": {"name": "r²SCAN", "program": "dft", "known_error": "In our tests on 74 crystals, 83 quadrupole couplings of various elements lay typically 10% from the measured ones, and within 25% four times in five, though small ones can be far off."}, "notes": ["The gradients are for atoms at rest. Vzz is the tensor's principal value of largest size. A coupling is the size of eQVzz/h, for the isotope's tabulated quadrupole moment Q (Stone, IAEA, INDC(NDS)-0833, 2021). A site's number counts its element's sites in the structure's order."], "caution": "Some of these results are doubtful; see the notes after them.", "structure": {"cell": {"a": 3.788, "c": 21.126}, "sites": [["La", "2a", 0, 0, 0], ["La", "4f", "1/3", "2/3", 0.134], ["N", "4f", "1/3", "2/3", 0.5786], ["Br", "2b", 0, 0, 0.25]], "relaxed_in": "r²SCAN", "starting_structure": "a guess, made by putting other elements into another crystal's structure, and relaxing or resizing it with learned potentials"}, "values": {"sites": {"La1": {"Vzz_1e21_V_per_m2": -0.67, "asymmetry": 0.0, "isotope": "139La", "quadrupole_coupling_size_MHz": 3.36, "highest_NQR_line_MHz": 0.719}, "La2": {"Vzz_1e21_V_per_m2": 4.56, "asymmetry": 0.0, "isotope": "139La", "quadrupole_coupling_size_MHz": 22.7, "highest_NQR_line_MHz": 4.87}, "N": {"Vzz_1e21_V_per_m2": 0.8, "asymmetry": 0.0, "isotope": "14N", "quadrupole_coupling_size_MHz": 0.395, "highest_NQR_line_MHz": 0.296}, "Br": {"Vzz_1e21_V_per_m2": 9.2, "asymmetry": 0.0, "Vzz_axis": "along c", "isotope": "79Br", "quadrupole_coupling_size_MHz": 68.7, "highest_NQR_line_MHz": 34.4}}}, "ground_state": {"method": "r²SCAN", "program": "dft", "energy_above_hull_meV_per_atom": 0, "magnetic_order": "none"}, "notes_on_the_results": {"notes": ["By Löwdin's projections, Br's p orbital along the axis of Vzz holds 1.73 electrons, and the two across it 1.82 each on average. These counts move charge from anions to cations, so they compare only between sites with like neighbours, and to about 0.03 electron. In our tests an imbalance of under 0.2 electron followed the gradient poorly.", "At La1, La2 and N, a coarser mesh of k-points may change the gradient by up to a quarter, or by 0.04 × 10²¹ V/m² where it is small."]}, "run_times": {"this_property": ["r²SCAN single point with electric field gradients (12 atoms, 867 k-points): 12 s on 16 vCPUs (Intel Xeon).", "r²SCAN single point with electric field gradients (12 atoms, 507 k-points): 31 s on 4 vCPUs (Intel Xeon).", "r²SCAN single point (12 atoms, 507 k-points): 51 s on 4 vCPUs (Intel Xeon).", "Together these used 8.7 vCPU-minutes."]}}